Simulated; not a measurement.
{"formula": "Mg3Au2Zn", "space_group": "P4/mmm", "property": "relaxed structure and formation energy", "method": {"name": "r²SCAN", "program": "dft", "known_error": "On alloys and other crystals with few anions or none in our tests, it missed measured formation enthalpies by 0.05 eV per atom and volumes by 1.5% on average. Its competing phases and elements may have used any of our builds. Put on one zero, their energies agreed within 0.13 meV per atom in nine of ten, but about one magnetic run in fifty ended in another state."}, "notes": ["A learned potential took the relaxation's first steps, and DFT finished it. No distortion of lower symmetry was looked for, except any that an order of spins or orbitals brings, so the crystal may be unstable against one.", "The values with spin–orbit coupling rest on a further run, with no atom moved. All the others leave it out.", "The hull is built from a list of measured and predicted phases of these elements, in the same method. Most of those were relaxed by a learned potential and then loosely by DFT, which in a few left the potential's cell as it was.", "In our tests the cohesive energies of 22 transition metals missed by 0.4 eV per atom on average, and a compound carries its elements' errors in proportion.", "The states at the Fermi level are averaged over about 0.1 eV.", "A label such as Mg1 counts that element's sites, in the structure's order.", "The formation energy is relative to hcp Mg, fcc Au and hcp Zn."], "structure": {"cell": {"a": 3.312, "c": 9.543}, "sites": [["Mg", "1a", 0, 0, 0], ["Mg", "2g", 0, 0, 0.3302], ["Au", "2h", 0.5, 0.5, 0.1693], ["Zn", "1d", 0.5, 0.5, 0.5]], "relaxed_in": "r²SCAN", "before_relaxation": {"source": "a calculated one from the Alexandria database", "space_group": "P4/mmm", "cell": {"a": 3.261, "c": 10.195}, "sites": [["Mg", "1a", 0, 0, 0], ["Mg", "2g", 0, 0, 0.3269], ["Au", "2h", 0.5, 0.5, 0.1666], ["Zn", "1d", 0.5, 0.5, 0.5]]}}, "values": {"formation_energy_eV_per_atom": -0.44, "energy_above_hull_meV_per_atom": 36, "cohesive_energy_eV_per_atom": 2.68, "band_gap_eV": 0.0, "states_at_fermi_level_per_eV_per_atom": 0.27, "unenhanced_sommerfeld_coefficient_mJ_per_K2_per_mol_of_atoms": 0.65, "density_g_per_cm3": 8.44, "volume_Å3_per_atom": 17.45, "magnetic_order": "none", "formation_energy_with_spin_orbit_eV_per_atom": -0.447, "band_gap_with_spin_orbit_eV": 0.0, "states_at_fermi_level_with_spin_orbit_per_eV_per_atom": 0.28, "dimensions_of_bonding": 3, "is_polar": false, "nearest_neighbours_Å": {"Mg–Au": 2.8, "Mg–Zn": 2.85}, "neighbours": {"Mg1": "8 Au at 2.85 Å and 6 Mg (2 at 3.15 and 4 at 3.31 Å)", "Mg2": "4 Au at 2.80 Å, 4 Zn at 2.85 Å and 6 Mg (1 at 3.15, 1 at 3.24 and 4 at 3.31 Å)", "Au": "8 Mg (4 at 2.80 and 4 at 2.85 Å), 1 Zn at 3.16 Å and 5 Au (1 at 3.23 and 4 at 3.31 Å)", "Zn": "8 Mg at 2.85 Å, 2 Au at 3.16 Å and 4 Zn at 3.31 Å"}, "lowest_mixture_of_other_formulas": [{"formula": "Mg5Au3", "space_group": "I4/mcm", "share_of_atoms": 0.444, "formation_energy_eV_per_atom": -0.542, "structure_is_from": "Alexandria"}, {"formula": "Mg2AuZn3", "space_group": "R-3m", "share_of_atoms": 0.333, "formation_energy_eV_per_atom": -0.299, "structure_is_by_analogy": true}, {"formula": "MgAu", "space_group": "Pm-3m", "share_of_atoms": 0.222, "formation_energy_eV_per_atom": -0.61, "structure_is_from": "the Materials Project"}], "energy_above_that_mixture_meV_per_atom": 36}, "notes_on_the_results": {"notes": ["Another structure of this formula, one from Alexandria in space group Cmmm, lies 8 meV per atom below the crystal. That structure has a formation energy of −0.448 eV per atom and 17.4 Å³ per atom, and is listed with 6 atoms in its primitive cell. On its own mesh of k-points, that structure's gap is zero in r²SCAN.", "No lower state came from starting with parallel spins."]}, "run_times": {"relaxation_and_ground_state": ["The learned potential PET-MAD, first guess at the structure, which DFT may not use (6 atoms): 14 s on 4 vCPUs (AMD EPYC).", "r²SCAN single point, 5 runs (6 atoms): from 7 s (100 k-points, spin-polarised) to 13 s (324 k-points, spin-polarised, light settings) on 4 vCPUs, summing to 47 s.", "r²SCAN relaxation (6 atoms, 384 k-points, 6 steps): 21 s on 4 vCPUs (Intel Xeon).", "r²SCAN relaxation (6 atoms, 864 k-points, 5 steps): 6 s on 16 vCPUs (AMD EPYC).", "r²SCAN single point with band energies (6 atoms, 432 k-points, bands at 205 k-points): 19 s on 4 vCPUs (Intel Xeon).", "r²SCAN single point with density of states (6 atoms, 243 k-points, 1,944-point k-mesh for the density of states): 11 s on 4 vCPUs (Intel Xeon).", "r²SCAN+SOC single point with density of states (6 atoms, 243 k-points, 1,944-point k-mesh for the density of states): 14 s on 16 vCPUs (AMD EPYC).", "Together these used 13 vCPU-minutes."]}}